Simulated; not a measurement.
{"material": "amorphous Si₅₅Ca₂₇Al₁₈ oxynitride with 14% N", "family": "silicate glasses and oxynitrides", "design": {"base": "Si", "second": "Al", "second_percent": 18, "third": "Ca", "third_percent": 27, "fourth": null, "fourth_percent": 0, "nitrogen": 14}, "nominal_atomic_percent": {"Al": 7.11, "Ca": 10.66, "N": 8.47, "O": 52.04, "Si": 21.72}, "method": "One cell of this glass, which learned potentials quenched from the melt and DFT then relaxed. One cell's values scatter about the glass's. Springs kept the hot anions from pairing. So fast a quench leaves more disorder than a real glass has, and the composition may really crystallise or unmix. VASP then calculated the cells in r²SCAN+rVV10 at one k-point, without spin. A cell counts as relaxed if no force is over 0.15 eV/Å. A learned potential proposes how the ions follow a strain or a field, and directions in which it slides are pinned. That can leave one cell's modulus a fifth too high. The moduli are Voigt's averages, an upper bound. Neighbours are counted within 1.32 times the cation's usual distance to its three nearest anions, and their means are over the cations. The mean bond length averages each kind of bond's median. The formation energy is from the elements' crystals and molecules, whose runs had their own cutoff and k-meshes, with no correction. The electrons' responses are plain r²SCAN's. The spectrum is of independent electrons on a finer mesh, with the empty bands raised by HSE06's shift. Tauc's line is fitted where α is 30,000 to 200,000 per cm, and no gap is given where it ends well below the cells' lowest transitions. The index is at 633 nm, from ε∞ in a finite field, with that spectrum's dispersion.", "check_against_measurements": {"summary": "Against measurements on dense films and bulk glasses of oxides and oxynitrides, this method's mean error, and its root-mean-square error in a change, were: density 1% low and 5% (45 cases); Young's modulus 18% low and 21% (29 cases); index 1% high and 3% (34 cases); dielectric constant κ 3% low and 37% (76 cases); Tauc gap 13% low and 23% (31 cases, and 1 with no value). Over amorphous materials of all sorts, they were 1% high and 2% for 50 bond lengths, and 1% high and 13% for 53 coordination numbers. No formation energy or thermal conductivity was compared.", "properties": {"density": {"bar": "met", "least_change_taken_as_resolved": "12%"}, "Young's modulus": {"bar": "missed, with an error in a change of 21% (23% among films), against a bar of 11% and 64% for predicting no change", "least_change_taken_as_resolved": "26%"}, "refractive index": {"bar": "missed, with an error in a change of 4.1% among films, against a bar of 3.5% and 19% for predicting no change", "least_change_taken_as_resolved": "7%"}, "dielectric constant κ": {"bar": "missed, with an error in a change of 37% (45% among films), against a bar of 15% and 90% for predicting no change", "least_change_taken_as_resolved": "57%"}, "Tauc gap": {"bar": "missed, with an error in a change of 23%, against a bar of 9% and 39% for predicting no change", "least_change_taken_as_resolved": "26%"}, "mean bond length": {"bar": "missed, with an error in a change of 2.7% among films, against a bar of 2% and 22% for predicting no change", "least_change_taken_as_resolved": "4%"}, "mean coordination number": {"bar": "missed, with an error in a change of 13% (15% among films), against a bar of 10% and 69% for predicting no change", "least_change_taken_as_resolved": "17%"}}}, "atoms_in_the_cell": {"Al": 8, "Ca": 10, "N": 8, "O": 52, "Si": 21}, "density_g_per_cm3": 2.823, "youngs_modulus_gpa": 94.555, "mean_coordination": 4.718, "mean_bond_length_angstrom": 1.958, "formation_energy_ev_per_atom": -2.875, "bulk_modulus_gpa": 66.596, "shear_modulus_gpa": 37.422, "failures": [], "structure_from_the_learned_potential": {"cubic_cell_side_angstrom": 10.836, "positions_angstrom": {"Al": [[0.327, 4.649, 0.294], [2.253, 4.465, 2.711], [9.219, 0.766, 10.212], [9.13, 7.013, 4.428], [3.43, 6.729, 7.558], [5.67, 2.06, 7.075], [1.575, 7.068, 9.946], [5.14, 3.744, 1.613]], "Ca": [[4.269, 6.724, 1.185], [8.177, 6.751, 1.213], [9.024, 0.593, 7.039], [0.763, 1.376, 2.33], [1.826, 7.772, 5.067], [6.975, 9.403, 10.479], [9.448, 4.259, 2.925], [7.589, 4.442, 6.739], [6.794, 1.375, 4.482], [2.228, 1.262, 5.748]], "N": [[2.978, 10.16, 9.313], [2.457, 3.547, 7.113], [2.987, 3.817, 4.314], [4.81, 0.451, 7.344], [0.72, 8.518, 9.154], [5.648, 2.881, 0.095], [0.916, 6.356, 0.634], [0.705, 3.865, 9.467]], "O": [[7.34, 2.16, 6.533], [1.692, 10.307, 0.999], [7.567, 1.15, 9.701], [1.241, 10.491, 7.079], [2.956, 7.924, 10.604], [10.522, 2.719, 6.958], [10.141, 1.535, 9.021], [5.201, 2.731, 3.04], [2.659, 8.285, 7.322], [2.975, 6.014, 6.01], [2.389, 5.846, 8.795], [5.686, 9.322, 8.446], [7.719, 8.847, 1.668], [9.548, 1.195, 1.046], [9.14, 3.988, 5.084], [0.244, 2.19, 4.479], [8.391, 0.12, 3.218], [4.873, 2.334, 5.518], [10.167, 6.67, 2.868], [7.227, 10.37, 6.281], [9.371, 5.005, 0.074], [6.131, 9.762, 3.614], [3.568, 4.503, 1.58], [3.53, 8.869, 3.835], [2.206, 0.161, 3.485], [9.27, 8.603, 7.697], [7.891, 5.972, 3.528], [6.123, 7.393, 10.597], [3.819, 9.464, 1.453], [1.319, 8.491, 2.676], [5.097, 6.684, 8.016], [7.397, 5.788, 8.929], [5.579, 3.382, 8.211], [8.031, 2.611, 2.757], [0.738, 4.675, 5.357], [9.123, 7.325, 10.027], [8.265, 6.595, 6.063], [8.978, 3.97, 8.661], [5.715, 4.71, 4.669], [8.494, 8.597, 4.198], [9.22, 9.892, 9.927], [5.053, 5.234, 10.106], [5.15, 8.817, 5.856], [0.755, 3.773, 1.849], [9.968, 6.121, 8.058], [6.908, 0.735, 1.245], [10.527, 7.382, 5.629], [3.31, 3.403, 9.638], [5.495, 7.191, 3.674], [5.212, 0.281, 10.225], [6.047, 5.257, 2.03], [1.922, 6.141, 3.139]], "Si": [[4.619, 3.437, 4.379], [5.079, 8.68, 4.246], [2.199, 4.106, 8.662], [9.875, 8.568, 9.247], [6.297, 5.766, 3.562], [8.256, 1.241, 2.031], [4.894, 3.678, 9.638], [4.546, 10.543, 8.838], [9.519, 7.186, 6.89], [6.316, 1.398, 10.7], [10.566, 3.379, 5.453], [7.708, 9.441, 3.142], [2.332, 4.515, 5.765], [1.81, 9.442, 8.145], [5.843, 9.907, 6.872], [5.934, 6.391, 9.349], [2.818, 9.536, 0.091], [2.541, 9.691, 2.59], [0.836, 6.961, 2.221], [9.002, 5.58, 9.342], [10.342, 3.08, 8.559]]}}, "structure_relaxed_by_dft": {"cubic_cell_side_angstrom": 10.815, "positions_angstrom": {"Al": [[0.329, 4.633, 0.302], [2.251, 4.465, 2.701], [9.204, 0.753, 10.19], [9.12, 6.999, 4.417], [3.425, 6.728, 7.528], [5.657, 2.048, 7.055], [1.589, 7.056, 9.925], [5.139, 3.749, 1.606]], "Ca": [[4.271, 6.725, 1.184], [8.138, 6.721, 1.208], [9.042, 0.568, 6.994], [0.776, 1.373, 2.339], [1.819, 7.76, 5.051], [6.945, 9.391, 10.475], [9.437, 4.251, 2.923], [7.563, 4.428, 6.737], [6.779, 1.386, 4.462], [2.244, 1.261, 5.757]], "N": [[2.955, 10.162, 9.289], [2.453, 3.541, 7.094], [2.971, 3.804, 4.3], [4.793, 0.439, 7.313], [0.717, 8.504, 9.147], [5.654, 2.892, 0.091], [0.927, 6.342, 0.631], [0.701, 3.866, 9.445]], "O": [[7.326, 2.146, 6.509], [1.689, 10.307, 1.008], [7.552, 1.135, 9.681], [1.205, 10.484, 7.067], [2.967, 7.922, 10.574], [10.505, 2.714, 6.948], [10.129, 1.517, 9.0], [5.185, 2.72, 3.022], [2.646, 8.28, 7.303], [2.964, 6.009, 5.987], [2.394, 5.841, 8.77], [5.672, 9.301, 8.444], [7.703, 8.821, 1.672], [9.536, 1.206, 1.041], [9.104, 3.977, 5.08], [0.231, 2.181, 4.469], [8.384, 0.131, 3.214], [4.858, 2.323, 5.501], [10.151, 6.656, 2.865], [7.226, 10.333, 6.28], [9.354, 4.974, 0.085], [6.124, 9.754, 3.615], [3.569, 4.509, 1.577], [3.527, 8.848, 3.818], [2.215, 0.165, 3.502], [9.24, 8.578, 7.695], [7.886, 5.96, 3.523], [6.118, 7.379, 10.587], [3.823, 9.462, 1.444], [1.32, 8.482, 2.662], [5.091, 6.678, 7.988], [7.382, 5.771, 8.911], [5.561, 3.373, 8.187], [8.003, 2.625, 2.747], [0.726, 4.666, 5.342], [9.111, 7.285, 10.011], [8.242, 6.576, 6.049], [8.951, 3.948, 8.652], [5.703, 4.694, 4.66], [8.493, 8.587, 4.2], [9.195, 9.858, 9.934], [5.029, 5.236, 10.081], [5.135, 8.783, 5.851], [0.76, 3.769, 1.854], [9.955, 6.092, 8.039], [6.893, 0.732, 1.247], [10.509, 7.368, 5.623], [3.3, 3.393, 9.626], [5.489, 7.177, 3.663], [5.188, 0.296, 10.203], [6.046, 5.255, 2.021], [1.921, 6.136, 3.142]], "Si": [[4.601, 3.423, 4.361], [5.074, 8.663, 4.239], [2.195, 4.1, 8.643], [9.853, 8.542, 9.242], [6.293, 5.753, 3.558], [8.243, 1.25, 2.025], [4.884, 3.675, 9.62], [4.527, 10.528, 8.815], [9.496, 7.163, 6.882], [6.303, 1.4, 10.681], [10.534, 3.371, 5.445], [7.702, 9.429, 3.143], [2.322, 4.508, 5.746], [1.789, 9.433, 8.13], [5.834, 9.875, 6.864], [5.923, 6.386, 9.327], [2.811, 9.537, 0.084], [2.543, 9.682, 2.585], [0.836, 6.95, 2.215], [8.988, 5.56, 9.332], [10.321, 3.066, 8.548]]}}, "run_times": ["melt and quench on the learned potential PET-MAD-S 1.6 (with VASP's single points, to correct its pressure), 6 runs (99 to 101 atoms): 5,405 to 6,268 s each on 4 vCPUs (AMD EPYC).", "r²SCAN+rVV10 relaxation in VASP, 6 runs (99 to 101 atoms): 251 to 1,041 s each on 16 vCPUs (AMD EPYC, Intel Xeon).", "r²SCAN response to a field in VASP, 4 runs (99 to 101 atoms): 789 to 1,593 s each on 16 vCPUs (AMD EPYC, Intel Xeon).", "r²SCAN+rVV10 force constants in VASP, 4 runs (99 to 101 atoms): 581 to 1,123 s each on 16 vCPUs (AMD EPYC).", "r²SCAN+rVV10 elastic constants in VASP, 6 runs (99 to 101 atoms): 703 to 1,160 s each on 16 vCPUs (AMD EPYC, Intel Xeon).", "HSE06 levels in VASP, 4 runs (99 to 101 atoms): 155 to 287 s each on 16 vCPUs (AMD EPYC, Intel Xeon).", "r²SCAN optical spectrum in VASP, 4 runs (99 to 101 atoms): 479 to 946 s each on 16 vCPUs (AMD EPYC, Intel Xeon)."]}